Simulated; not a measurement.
{"formula": "Mg3Au4Al4", "space_group": "Immm", "property": "optical response and colour of a metal", "method": {"name": "r²SCAN", "program": "dft", "known_error": "In our tests on 21 metals, its reflectance near 633 nm missed the measured one by 4 percentage points in the median, but by 19 to 28 in copper, TiN and AuAl₂, and in an earlier test by 38 in VN."}, "notes": ["The spectrum is that of independent particles, without local fields or spin–orbit coupling. The free electrons' damping isn't calculated, but taken as 0.1 eV. The transitions between bands are smeared by 0.1 eV, and their lifetimes, which would smooth peaks and dips, are left out.", "A reflectance is a flat surface's at normal incidence, and the colour is that of its mirror reflection in daylight. They and ε are means over polarisations. The film is free-standing and has that mean ε, and the sunlight is AM1.5G. The sphere is far smaller than the wavelength, and a value for a range is a mean over photon energy.", "r²SCAN puts the filled d bands of Au too high, so any transitions from them begin too low, in a true metal by some tenths of an eV.", "The lowest plasmon is taken as the first energy at which ε₁ rises through zero with an ε₂ under 2, or under 5 if that zero is sharp. The strongest peak of energy loss can lie far higher. Over 8 eV ε₁ often grazes zero, so the plasmon can be many eV wide, and another zero could have counted. Its energy hasn't been tested against measurement."], "structure": {"cell": {"a": 4.002, "b": 7.56, "c": 13.406}, "sites": [["Mg", "2a", 0, 0, 0], ["Mg", "4j", 0.5, 0, 0.3883], ["Au", "4h", 0, 0.2029, 0.5], ["Au", "4i", 0, 0, 0.232], ["Al", "8l", 0, 0.3079, 0.3223]], "relaxed_in": "r²SCAN", "starting_structure": "a calculated one from the Alexandria database"}, "values": {"unscreened_plasma_energy_of_free_electrons_eV": 5.76, "least_unscreened_plasma_energy_over_polarisations_eV": 5.27, "polarisation_of_plasmon_and_onset": "along a", "lowest_plasmon_eV": 12.16, "interband_onset_eV": null, "reflectance_percent": {"450 nm": 65, "550 nm": 71, "633 nm": 73, "650 nm": 73}, "permittivity_at_633_nm": {"ε1": -16, "ε2": 18}, "interband_ε2": {"0.5 eV": 86, "0.75 eV": 64, "1 eV": 54, "1.25 eV": 41, "1.5 eV": 27, "2 eV": 17, "3 eV": 9.0, "5 eV": 3.7}, "plasmonic_quality_−ε1/ε2_at_633_nm": 0.91, "colour_CIELAB": {"L*": 87, "a*": 0, "b*": 5, "C*": 5}, "sunlight_absorbed_by_an_opaque_piece_percent": 26, "daylight_through_a_10_nm_film_percent": 25, "width_of_hyperbolic_range_eV": 0.0, "absorption_of_a_small_sphere_in_water_um2_per_um3": {"400 to 700 nm": 17, "700 to 1350 nm": 2.9}, "mean_interband_ε2_from_800_to_2500_nm": 52}, "ground_state": {"method": "r²SCAN", "program": "dft", "energy_above_hull_meV_per_atom": 66, "magnetic_order": "none"}, "notes_on_the_results": {"notes": ["The free electrons' plasma energy is 5.76 eV (6.1 along a, 5.3 along b and 5.9 along c). The plasmon is given for light polarised along a, where the crystal conducts best. With the transitions between bands, the lowest plasmon lies at 12.16 eV, where that polarisation's ε₁ rises through zero and ε₂, with the free electrons' part, is 1.4.", "For light polarised along a, the ε₂ of the transitions between bands is already over 1 at 0.3 eV, the lowest energy that is looked at, so no onset is given. A clear window, in which it stays under 1 just above the plasmon, is looked for only where the plasmon lies under 5 eV.", "At 633 nm, depending on the polarisation, it reflects 70% along a, 73% along b and 74% along c, a contrast of 4 points.", "The absorption of a small sphere of it in water has no strong, clear peak between 0.5 and 5 eV, but rises to 140 μm² per μm³ by 5 eV. The sphere's plasmon needs ε₁ near −3.5 and a small ε₂."]}, "run_times": {"this_property": ["r²SCAN single point with independent-particle optics (11 atoms, 288 k-points, 144-point k-mesh for the optics, 121 bands, k·p interpolation between the k-points): 52 s on 4 vCPUs (AMD EPYC)."]}}